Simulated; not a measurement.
{"formula": "Fr2KLuCl6", "space_group": "Fm-3m", "property": "electric field gradients and quadrupole couplings", "method": {"name": "r²SCAN+rVV10", "program": "dft", "known_error": "In our tests on 74 crystals, 83 quadrupole couplings of various elements lay typically 10% from the measured ones, and within 25% four times in five, though small ones can be far off."}, "notes": ["The gradients are for atoms at rest. Vzz is the tensor's principal value of largest size. A coupling is the size of eQVzz/h, for the isotope's tabulated quadrupole moment Q (Stone, IAEA, INDC(NDS)-0833, 2021).", "Spin–orbit coupling is left out, which can move the gradients at and beside Lu. In our tests it moved some heavy elements' by next to nothing, and Bi's in Bi₂Se₃ by over half.", "The remaining notes are on the crystal's structure and ground state.", "Nearly all the compounds of Fr from which the hull is built are copies of like elements' compounds, so a missing competing phase is likelier than usual.", "The gap of a halide in r²SCAN+rVV10 is typically 25 to 35% too narrow, by our tests."], "structure": {"cell": {"a": 11.01}, "sites": [["Fr", "8c", 0.25, 0.25, 0.25], ["K", "4a", 0, 0, 0], ["Lu", "4b", 0.5, 0.5, 0.5], ["Cl", "24e", 0.267, 0, 0]], "relaxed_in": "r²SCAN+rVV10", "starting_structure": "a guess, made by putting other elements into another crystal's structure, with its cell estimated from like compounds, by learned potentials and a fit to DFT's volumes"}, "values": {"sites": {"Fr": {"Vzz_1e21_V_per_m2": 0.0}, "K": {"Vzz_1e21_V_per_m2": 0.0}, "Lu": {"Vzz_1e21_V_per_m2": 0.0}, "Cl": {"Vzz_1e21_V_per_m2": 3.13, "asymmetry": 0.0, "Vzz_axis": "along ⟨100⟩ (towards a neighbouring Lu)", "isotope": "35Cl", "quadrupole_coupling_size_MHz": 6.18, "highest_NQR_line_MHz": 3.09}}}, "ground_state": {"method": "r²SCAN+rVV10", "program": "dft", "energy_above_hull_meV_per_atom": 0, "magnetic_order": "none"}, "notes_on_the_results": {"notes": ["Among the atoms of Cl, Vzz lies along 3 different directions.", "By Löwdin's projections, Cl's p orbital along the axis of Vzz holds 1.82 electrons, and the two across it 1.90 each on average. These counts move charge from anions to cations, so they compare only between sites with like neighbours, and to about 0.03 electron. In our tests an imbalance of under 0.2 electron followed the gradient poorly."]}, "run_times": {"this_property": ["r²SCAN+rVV10 single point with electric field gradients (10 atoms, 5×5×5 k-mesh): 25 s on 4 vCPUs (Intel Xeon).", "r²SCAN+rVV10 single point (10 atoms, 5×5×5 k-mesh): 22 s on 4 vCPUs (Intel Xeon).", "Together these used 3.1 vCPU-minutes."]}}